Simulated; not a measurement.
{"formula": "ZrTiRu", "space_group": "Imma", "property": "Bader charges", "method": {"name": "r²SCAN, with Bader's analysis of the density", "program": "our DFT code", "known_error": "In our tests on over 100 crystals, our DFT code's and VASP's mean charges of an element differed by 0.01 e in the median, and by about 0.3 e at most, in perchlorates, where our DFT code's match a calculation with all the electrons."}, "notes": ["A Bader charge is not an oxidation state: in a salt it's usually smaller, and in an alloy it also counts how the atoms share the space.", "Our own script averages the atoms' charges, and gives any maximum of the density on a bond between two like atoms of a non-metal or metalloid to those atoms.", "Electrons between the atoms, as in an electride, count as an atom's unless the density has a maximum there."], "values": {"mean_charges_e": {"Zr": 1.23, "Ti": 0.75, "Ru": -1.98}, "mean_basin_volumes_Å3": {"Zr": 15.9, "Ti": 12.7, "Ru": 23.7}}, "structure": {"cell": {"a": 5.483, "b": 5.494, "c": 6.946}, "sites": [["Zr", "4e", 0, 0.25, 0.6362], ["Ti", "4c", 0.25, 0.25, 0.25], ["Ru", "4a", 0, 0, 0]], "relaxed_in": "r²SCAN", "starting_structure": "a calculated one from the Alexandria database"}, "ground_state": {"method": "r²SCAN", "program": "our DFT code", "energy_above_hull_meV_per_atom": 67, "magnetic_order": "none"}, "run_times": {"this_property": ["Our DFT code, r²SCAN single point with Bader charges (6 atoms, 10×10×10 k-mesh): 32 s on 4 vCPUs (AMD EPYC)."]}}